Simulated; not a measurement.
{"series": "one dangling bond's passivants (at H168, a dangling bond on N, backed by three Ga) in a stack of Al₂O₃ on GaN(0001), by the passivant", "what_changes": "the passivant", "about": "These values are gathered from the members' own records, and the series may have further members that aren't given here. A pair of members is compared in the methods that have both. The methods disagree on it if two put it in opposite orders, each by more than any stated margin, and it's otherwise too close to tell if one is within that margin. Signs are counted likewise. A percentage is null where the mean size is within the margin. Agreement between methods doesn't show that they're right.", "quantities": [{"quantity": "the binding energy against the free atoms or radicals, in eV, with the Fermi level at mid-gap in GaN", "methods_and_checks": ["Plane-wave PAW DFT, with waves that fade out about a cutoff of 510 eV and end at 561, the one k-point (¼, ¼, ¼) and 0.01 eV of Gaussian smearing. The meta-GGA r²SCAN and the screened hybrid HSE06 each relaxed all the atoms, at a fixed lattice. The learned potential PET-MAD proposed the forms. Each defect is in its lowest held charge, and a group such as OH is whole unless a note says otherwise. A layer's band edges are calculated apart, in the same functional on a k-mesh, and lined up by the potential at its inner atoms. They are the bulk material's, and lack a thin layer's confinement, though a monolayer's are those of the lone sheet. A crystal's have r²SCAN's shift from spin–orbit coupling, which nothing else has, and a glass's lie in the tails of its bands. Against 10 measured activation energies of H₂'s reaction with dangling bonds and of the H's loss, with zero-point terms, HSE06 was 0.35 eV off on average (16% of their size). That missed our marks, but beat predicting no change between like cases. The others' mean misses were: HISS 0.36 eV (17%), r²SCAN 0.39 eV (18%). At the Si and Ge of a channel, its barriers counted from H₂ in the gas were on average 0.33 eV too low (21%), and its energies to free an H atom 0.48 eV too high (18%). Some of the measured barriers count from H₂ dissolved in the oxide, which could move that first error by 0.1 eV (6%) either way. Those are all in Si, SiGe, SiC or SiO₂, and no other material's, passivant's or step's energy was checked. r²SCAN's anharmonic X–H stretches were on average 2.6% from 12 measured ones, some of them on free surfaces. That failed our check, as it did no better between like cases than predicting no change. Against 10 measured levels of dangling bonds at Si and SiC under SiO₂, HSE06 was 0.58 eV off on average (28% of the gap). That failed our check, as it did no better between like cases than predicting no change. On Si its +1/0 levels were on average 0.31 eV too low (28%), and its 0/−1 levels 0.13 eV too high (12%). On SiC those of a C adatom over a second-layer C, which may not be the measured centre, were 2.01 eV too high (62%). On the hollow site, which was tried afterwards, its +1/0 level was 0.43 eV too low (13%), and its 0/−1 level 0.92 eV too high (28%). Against 46 measured levels of main-group defects in bulk crystals, placed in the middle of such stacks' channels, HSE06 gave a value for 43, and was 0.13 eV off on average (7% of the gap). That missed our marks, but beat predicting no change between like cases. Against 24 measured levels of transition metals placed likewise, HSE06 was 0.18 eV off on average (13% of the gap). That passed our check. Against 9 measured levels in insulators, which are less surely assigned, HSE06 gave a value for 7, and was 0.54 eV off on average (8% of the insulator's calculated gap), mostly too low. That missed our marks, but beat predicting no change between like cases. Against 36 measured valence offsets at insulators, HSE06 was 0.73 eV off on average (36% of their size), mostly too low. That missed our marks, but beat predicting no change between like cases. HSE06's isotropic hyperfine couplings were a median of 22% from 9 measured ones. That missed our marks, but beat predicting no change between like cases. For Al₂O₃ on GaN(0001), the HSE06 barrier for holes from GaN into amorphous Al₂O₃, at its (0001) face, is 0.65 eV (60%) under the median of 5 laboratories' measurements, which span 1.4 eV. For Al₂O₃ on GaN(0001), the HSE06 barrier for holes from GaN into amorphous Al₂O₃, at its (000-1) face, is 0.56 eV (28%) under one laboratory's measurement. For Al₂O₃ on GaN(0001), the HSE06 barrier for electrons from GaN into amorphous Al₂O₃, at its (0001) face, is 0.40 eV (18%) under one laboratory's measurement. On Al₂O₃ on GaN(0001): The disorder of so small a cell leaves a built-in field of about 0.9 V/nm in the film, in HSE06, which shifts its levels with depth. The Al₂O₃ has partly ordered, following the crystal, with its O in five planes, so it is no true glass, though its band edges are taken as the glass's."], "members": [{"member": "F", "note": "At mid-gap HSE06 has the charge −1 when bare, and −1 with the passivant. The stack was built round an H atom at this site, so a larger passivant may have less room than one that was there as the insulator grew. In HSE06's charge −1 the passivant has left the defect's own atoms, and bonds to Al179 and Al259. In HSE06's charge −2 the passivant has left the defect's own atoms, and bonds to Al179 and Al259. With the passivant: In HSE06's charge −1 and −2 every held start rebonded, so that the defect left the site at which it was made, or spread into the glass. A level to a charge that stayed includes that rearrangement, which needn't be undone when the carrier returns.", "HSE06": 2.52, "HISS": 2.67, "r²SCAN": 2.86}, {"member": "H", "note": "At mid-gap HSE06 has the charge −1 when bare, and 0 with the passivant.", "HSE06": 4.73, "HISS": 4.77, "r²SCAN": 4.57}], "agreement": {"margin": 0.05, "all methods": {"on_each_member's_sign": {"agree": 2, "disagree": 0}, "on_each_pair's_order": {"agree": 1, "disagree": 0}}, "HISS against HSE06": {"on_each_member's_sign": {"agree": 2, "disagree": 0}, "on_each_pair's_order": {"agree": 1, "disagree": 0}, "mean_difference": 0.095, "mean_absolute_difference_as_percent_of_the_mean_size": 2.6, "mean_absolute_difference_in_changes_between_members_as_percent_of_their_mean_size": 5.0}, "r²SCAN against HSE06": {"on_each_member's_sign": {"agree": 2, "disagree": 0}, "on_each_pair's_order": {"agree": 1, "disagree": 0}, "mean_difference": 0.09, "mean_absolute_difference_as_percent_of_the_mean_size": 6.9, "mean_absolute_difference_in_changes_between_members_as_percent_of_their_mean_size": 22.6}}}, {"quantity": "the energy that passivation takes up, in eV, with atoms exchanged with their elements and the Fermi level at mid-gap in GaN", "methods_and_checks": ["Plane-wave PAW DFT, with waves that fade out about a cutoff of 510 eV and end at 561, the one k-point (¼, ¼, ¼) and 0.01 eV of Gaussian smearing. The meta-GGA r²SCAN and the screened hybrid HSE06 each relaxed all the atoms, at a fixed lattice. The learned potential PET-MAD proposed the forms. Each defect is in its lowest held charge, and a group such as OH is whole unless a note says otherwise. A layer's band edges are calculated apart, in the same functional on a k-mesh, and lined up by the potential at its inner atoms. They are the bulk material's, and lack a thin layer's confinement, though a monolayer's are those of the lone sheet. A crystal's have r²SCAN's shift from spin–orbit coupling, which nothing else has, and a glass's lie in the tails of its bands. Against 10 measured activation energies of H₂'s reaction with dangling bonds and of the H's loss, with zero-point terms, HSE06 was 0.35 eV off on average (16% of their size). That missed our marks, but beat predicting no change between like cases. The others' mean misses were: HISS 0.36 eV (17%), r²SCAN 0.39 eV (18%). At the Si and Ge of a channel, its barriers counted from H₂ in the gas were on average 0.33 eV too low (21%), and its energies to free an H atom 0.48 eV too high (18%). Some of the measured barriers count from H₂ dissolved in the oxide, which could move that first error by 0.1 eV (6%) either way. Those are all in Si, SiGe, SiC or SiO₂, and no other material's, passivant's or step's energy was checked. r²SCAN's anharmonic X–H stretches were on average 2.6% from 12 measured ones, some of them on free surfaces. That failed our check, as it did no better between like cases than predicting no change. Against 10 measured levels of dangling bonds at Si and SiC under SiO₂, HSE06 was 0.58 eV off on average (28% of the gap). That failed our check, as it did no better between like cases than predicting no change. On Si its +1/0 levels were on average 0.31 eV too low (28%), and its 0/−1 levels 0.13 eV too high (12%). On SiC those of a C adatom over a second-layer C, which may not be the measured centre, were 2.01 eV too high (62%). On the hollow site, which was tried afterwards, its +1/0 level was 0.43 eV too low (13%), and its 0/−1 level 0.92 eV too high (28%). Against 46 measured levels of main-group defects in bulk crystals, placed in the middle of such stacks' channels, HSE06 gave a value for 43, and was 0.13 eV off on average (7% of the gap). That missed our marks, but beat predicting no change between like cases. Against 24 measured levels of transition metals placed likewise, HSE06 was 0.18 eV off on average (13% of the gap). That passed our check. Against 9 measured levels in insulators, which are less surely assigned, HSE06 gave a value for 7, and was 0.54 eV off on average (8% of the insulator's calculated gap), mostly too low. That missed our marks, but beat predicting no change between like cases. Against 36 measured valence offsets at insulators, HSE06 was 0.73 eV off on average (36% of their size), mostly too low. That missed our marks, but beat predicting no change between like cases. HSE06's isotropic hyperfine couplings were a median of 22% from 9 measured ones. That missed our marks, but beat predicting no change between like cases. For Al₂O₃ on GaN(0001), the HSE06 barrier for holes from GaN into amorphous Al₂O₃, at its (0001) face, is 0.65 eV (60%) under the median of 5 laboratories' measurements, which span 1.4 eV. For Al₂O₃ on GaN(0001), the HSE06 barrier for holes from GaN into amorphous Al₂O₃, at its (000-1) face, is 0.56 eV (28%) under one laboratory's measurement. For Al₂O₃ on GaN(0001), the HSE06 barrier for electrons from GaN into amorphous Al₂O₃, at its (0001) face, is 0.40 eV (18%) under one laboratory's measurement. On Al₂O₃ on GaN(0001): The disorder of so small a cell leaves a built-in field of about 0.9 V/nm in the film, in HSE06, which shifts its levels with depth. The Al₂O₃ has partly ordered, following the crystal, with its O in five planes, so it is no true glass, though its band edges are taken as the glass's."], "members": [{"member": "F", "note": "At mid-gap HSE06 has the charge −1 when bare, and −1 with the passivant. The stack was built round an H atom at this site, so a larger passivant may have less room than one that was there as the insulator grew. In HSE06's charge −1 the passivant has left the defect's own atoms, and bonds to Al179 and Al259. In HSE06's charge −2 the passivant has left the defect's own atoms, and bonds to Al179 and Al259. With the passivant: In HSE06's charge −1 and −2 every held start rebonded, so that the defect left the site at which it was made, or spread into the glass. A level to a charge that stayed includes that rearrangement, which needn't be undone when the carrier returns.", "HSE06": -1.74, "HISS": -2.02, "r²SCAN": -2.01}, {"member": "H", "note": "At mid-gap HSE06 has the charge −1 when bare, and 0 with the passivant.", "HSE06": -2.46, "HISS": -2.51, "r²SCAN": -2.24}, {"member": "O in place of the N", "note": "At mid-gap HSE06 has the charge −1 when bare, and 0 with the passivant.", "HSE06": -4.29, "HISS": -4.36, "r²SCAN": -4.11}, {"member": "S in place of the N", "note": "At mid-gap HSE06 has the charge −1 when bare, and 0 with the passivant.", "HSE06": -1.85, "HISS": -1.93, "r²SCAN": -1.56}], "agreement": {"margin": 0.05, "all methods": {"on_each_member's_sign": {"agree": 4, "disagree": 0}, "on_each_pair's_order": {"agree": 5, "disagree": 1}}, "HISS against HSE06": {"on_each_member's_sign": {"agree": 4, "disagree": 0}, "on_each_pair's_order": {"agree": 5, "disagree": 1}, "mean_difference": -0.12, "mean_absolute_difference_as_percent_of_the_mean_size": 4.6, "mean_absolute_difference_in_changes_between_members_as_percent_of_their_mean_size": 8.5}, "r²SCAN against HSE06": {"on_each_member's_sign": {"agree": 4, "disagree": 0}, "on_each_pair's_order": {"agree": 5, "disagree": 1}, "mean_difference": 0.105, "mean_absolute_difference_as_percent_of_the_mean_size": 9.3, "mean_absolute_difference_in_changes_between_members_as_percent_of_their_mean_size": 20.8}}}]}